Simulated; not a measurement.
{"formula": "CsIn2PuI6", "space_group": "P1", "property": "effective masses", "method": {"name": "r²SCAN+rVV10 without spin–orbit coupling or phonons, as the bare bands' conductivity masses, averaged over each edge's carriers at 300 K", "program": "The DFT code and BoltzTraP2 26.3.1", "known_error": "We have no test on magnets or on bands as narrow as its electrons', whose masses depend strongly on the functional, and whose real carriers often hop as small polarons."}, "notes": ["A carrier's mass is the harmonic mean over directions.", "The distance to the next band is the least at one k-point, among the states within 0.1 eV of the edge.", "The moments are held in their order, which a real crystal may have lost at 300 K. Another order, even of nearly the same energy, can halve or double a heavy mass.", "Values are capped at 50 mₑ. A heavier mass is only rough, and the interpolation's noise can make it far too light.", "In reality an actinide's 5f bands are much changed by spin–orbit coupling and by correlation, which are left out, so the figures for any edge that is made of them are only a rough guide.", "The remaining notes are on the crystal's structure and ground state.", "A partly filled 5f shell has several states in r²SCAN, and a calculation can end in one that is up to 0.1 eV per atom above the lowest, with another gap and another ranking of the magnetic orders. An order of the 5f electrons can distort a crystal far more here than it really does: in our tests it strained a cubic one by 3.5%.", "r²SCAN puts the filled 5f levels of plutonium too high and the empty ones too low, so the real gap may be much wider than r²SCAN's, as it was by 1.5 to 2 eV in our tests of three dioxides.", "r²SCAN+rVV10 can choose the wrong magnetic order, or give one to a crystal that really has none."], "caution": "Some of these results are doubtful; see the notes after them.", "values": {"electron_mass_mₑ": "over 50", "electron_masses_by_direction_mₑ": {"along a": 38, "at 4° from [01−1]": "over 50", "at 6° from [111]": "over 50"}, "electron_density_of_states_mass_mₑ": 13, "effective_density_of_conduction_states_at_300_K_per_cm3": 1.2e+21, "distance_to_the_next_conduction_band_of_its_spin_eV": 0.07, "hole_mass_mₑ": 0.78, "hole_masses_by_direction_mₑ": {"at 8° from [01−1]": 0.41, "at 19° from [111]": 1.1, "at 12° from [1−1−1]": 1.8}, "hole_density_of_states_mass_mₑ": 0.86, "effective_density_of_valence_states_at_300_K_per_cm3": 2e+19, "distance_to_the_next_valence_band_of_its_spin_eV": 0.13}, "structure": {"cell": {"a": 7.673, "b": 8.674, "c": 8.69, "alpha": 95.46, "beta": 115.54, "gamma": 110.64}, "sites": [["Cs", "1a", 0, 0, 0], ["In", "1a", 0.6275, 0.2926, 0.8426], ["In", "1a", 0.6302, 0.8302, 0.4142], ["Pu", "1a", 0.9908, 0.4812, 0.4305], ["I", "1a", 0.1335, 0.2541, 0.6683], ["I", "1a", 0.1886, 0.4704, 0.1871], ["I", "1a", 0.3825, 0.828, 0.6617], ["I", "1a", 0.5988, 0.1299, 0.1743], ["I", "1a", 0.7403, 0.6333, 0.1442], ["I", "1a", 0.7964, 0.5797, 0.6495]], "relaxed_in": "r²SCAN+rVV10", "starting_structure": "a calculated one from the Alexandria database"}, "ground_state": {"method": "r²SCAN+rVV10", "program": "dft", "energy_above_hull_meV_per_atom": 64, "magnetic_order": "antiferromagnetic", "kind_of_order_is_decided_in_this_method": false}, "notes_on_the_results": {"notes": ["Electrons: 37.9 mₑ along a, 300 at 4° from [01−1] and 1600 at 6° from [111], with a harmonic mean of 99. Their density-of-states mass, with all bands and valleys, is 13.2 mₑ. At the edge's own wavevector, the next band of its spin lies 0.11 eV higher. Among the states within 0.1 eV of the edge, that vertical distance falls to about 0.07 eV.", "The gap of these bands, 0.76 eV, is well under HSE06's, 1.87, so their edges may be other states than the real ones, or have other shapes.", "The magnetic cell is twice as large as the crystal's primitive cell. That folds the bands, so the next band can be the same one, brought from another wavevector.", "The remaining notes are on the crystal's structure and ground state.", "The crystal's relaxation began in space group R3 with 10 atoms in the primitive cell, and didn't keep that symmetry.", "The ground state's moments on plutonium are the spins alone, without the orbital moments that spin–orbit coupling brings. The real moments on plutonium, and their order, may be quite different, or they may vanish.", "The magnetic order is undecided, since the lowest states are too close to rank with confidence.", "The ground state's band edges weren't searched for again with spin–orbit coupling, so its gap with that may be too wide."]}, "run_times": {"this_property": ["r²SCAN+rVV10 single point with band energies, with its SCF unconverged, 6 runs (20 atoms, 48 k-points, spin-polarised): from 21 min (bands at 20 k-points) to 30 min (bands at 246 k-points) on 16 vCPUs (Intel Xeon), summing to 2.5 h.", "r²SCAN+rVV10 single point with band energies, 6 runs (20 atoms, 48 k-points, spin-polarised): from 11 min (bands at 37 k-points) to 36 min (bands at 320 k-points) on 16 vCPUs (Intel Xeon), summing to 2.6 h.", "BoltzTraP2, band interpolation and Boltzmann transport (20 atoms, 12 bands, 531 irreducible k-points): 17 s on 4 vCPUs (Intel Xeon).", "Together these used 81 vCPU-hours."]}}